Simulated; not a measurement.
{"material": "amorphous Ge₄₆Te₅₄ oxide", "family": "optical oxide films and glasses", "design": {"base": "Te", "second": "Ge", "second_percent": 46, "third": null, "third_percent": 0, "fourth": null, "fourth_percent": 0}, "nominal_atomic_percent": {"Ge": 15.33, "O": 66.67, "Te": 18.0}, "method": "One cell of this glass, which learned potentials quenched from the melt and DFT then relaxed. One cell's values scatter about the glass's. Springs kept the hot anions from pairing. So fast a quench leaves more disorder than a real glass has, and the composition may really crystallise or unmix. VASP then calculated the cells in r²SCAN+rVV10 at one k-point, without spin. A cell counts as relaxed if no force is over 0.15 eV/Å. A learned potential proposes how the ions follow a strain or a field, and directions in which it slides are pinned. That can leave one cell's modulus a fifth too high. The moduli are Voigt's averages, an upper bound. Neighbours are counted within 1.32 times the cation's usual distance to its three nearest anions, and their means are over the cations. The mean bond length averages each kind of bond's median. The formation energy is from the elements' crystals and molecules, whose runs had their own cutoff and k-meshes, with no correction. The electrons' responses are plain r²SCAN's. The spectrum is of independent electrons on a finer mesh, with the empty bands raised by HSE06's shift. Tauc's line is fitted where α is 30,000 to 200,000 per cm, and no gap is given where it ends well below the cells' lowest transitions. The index is at 633 nm, from ε∞ in a finite field, with that spectrum's dispersion.", "check_against_measurements": {"summary": "Against measurements on dense films and bulk glasses of oxides and oxynitrides, this method's mean error, and its root-mean-square error in a change, were: density 1% low and 5% (45 cases); Young's modulus 18% low and 21% (29 cases); index 1% high and 3% (34 cases); dielectric constant κ 3% low and 37% (76 cases); Tauc gap 13% low and 23% (31 cases, and 1 with no value). Over amorphous materials of all sorts, they were 1% high and 2% for 50 bond lengths, and 1% high and 13% for 53 coordination numbers. No formation energy or thermal conductivity was compared.", "properties": {"density": {"bar": "met", "least_change_taken_as_resolved": "12%"}, "Young's modulus": {"bar": "missed, with an error in a change of 21% (23% among films), against a bar of 11% and 64% for predicting no change", "least_change_taken_as_resolved": "26%"}, "refractive index": {"bar": "missed, with an error in a change of 4.1% among films, against a bar of 3.5% and 19% for predicting no change", "least_change_taken_as_resolved": "7%"}, "dielectric constant κ": {"bar": "missed, with an error in a change of 37% (45% among films), against a bar of 15% and 90% for predicting no change", "least_change_taken_as_resolved": "57%"}, "Tauc gap": {"bar": "missed, with an error in a change of 23%, against a bar of 9% and 39% for predicting no change", "least_change_taken_as_resolved": "26%"}, "mean bond length": {"bar": "missed, with an error in a change of 2.7% among films, against a bar of 2% and 22% for predicting no change", "least_change_taken_as_resolved": "4%"}, "mean coordination number": {"bar": "missed, with an error in a change of 13% (15% among films), against a bar of 10% and 69% for predicting no change", "least_change_taken_as_resolved": "17%"}}}, "atoms_in_the_cell": {"Ge": 16, "O": 68, "Te": 18}, "density_g_per_cm3": 4.842, "youngs_modulus_gpa": 49.257, "mean_coordination": 4.147, "mean_bond_length_angstrom": 1.866, "formation_energy_ev_per_atom": -1.388, "static_dielectric_constant": 12.348, "refractive_index": 1.937, "tauc_gap_ev": 4.089, "bulk_modulus_gpa": 32.685, "shear_modulus_gpa": 19.721, "electronic_dielectric_constant": 3.596, "hse06_gap_between_levels_at_gamma_ev": 4.147, "failures": [], "structure_from_the_learned_potential": {"cubic_cell_side_angstrom": 11.509, "positions_angstrom": {"Ge": [[9.338, 8.241, 7.161], [6.927, 10.307, 7.072], [3.698, 4.507, 0.817], [6.468, 6.788, 2.625], [7.996, 1.269, 5.356], [7.445, 5.656, 8.168], [5.988, 2.469, 9.806], [7.508, 6.741, 11.046], [0.935, 6.398, 0.779], [9.094, 7.705, 4.127], [9.993, 4.585, 11.33], [8.266, 2.079, 0.751], [0.858, 7.691, 5.707], [3.292, 6.755, 10.253], [4.659, 4.767, 8.268], [6.928, 10.962, 1.96]], "O": [[3.257, 10.484, 6.077], [6.586, 7.183, 0.932], [4.565, 2.994, 5.106], [8.058, 10.908, 3.3], [3.607, 6.088, 8.682], [4.761, 1.322, 10.268], [2.711, 1.568, 6.069], [7.678, 9.951, 0.727], [10.971, 7.281, 6.737], [10.955, 5.483, 0.954], [6.061, 9.085, 10.288], [11.196, 1.2, 9.672], [4.193, 4.662, 2.602], [3.218, 9.291, 3.789], [11.196, 3.612, 4.729], [6.544, 2.225, 8.167], [8.334, 2.725, 6.305], [4.113, 0.493, 4.044], [9.118, 8.797, 5.492], [2.1, 5.203, 1.46], [5.427, 3.6, 0.856], [5.521, 10.093, 2.561], [1.588, 6.464, 10.619], [4.234, 5.964, 11.505], [6.68, 6.42, 9.554], [9.368, 1.45, 4.267], [9.72, 6.111, 4.386], [4.605, 8.673, 7.892], [3.529, 8.463, 10.397], [8.345, 4.216, 8.669], [2.232, 0.762, 10.735], [7.533, 2.182, 10.634], [4.377, 10.771, 0.201], [5.855, 9.962, 5.752], [9.345, 0.701, 1.27], [7.795, 9.0, 7.845], [0.405, 8.878, 4.49], [0.046, 1.361, 2.866], [5.275, 4.055, 9.759], [6.044, 10.98, 8.427], [0.853, 6.005, 5.073], [2.625, 11.007, 2.114], [10.548, 2.898, 7.652], [3.651, 3.549, 7.546], [6.014, 5.267, 7.246], [6.691, 1.071, 1.36], [6.798, 5.162, 3.118], [4.835, 7.262, 3.092], [1.022, 10.091, 9.914], [10.839, 4.738, 9.784], [6.45, 1.35, 4.619], [2.164, 2.997, 3.553], [7.961, 3.242, 2.03], [10.309, 9.306, 8.221], [0.174, 8.147, 0.502], [7.437, 7.804, 3.617], [1.075, 7.172, 2.493], [9.825, 2.914, 0.218], [8.691, 6.567, 7.379], [8.582, 8.08, 10.546], [8.425, 5.327, 11.412], [0.828, 4.771, 7.409], [2.938, 3.155, 11.491], [3.883, 5.474, 5.229], [9.876, 8.383, 2.663], [10.142, 10.077, 10.799], [8.144, 11.506, 6.558], [2.277, 8.078, 6.573]], "Te": [[0.426, 3.519, 8.76], [0.353, 0.134, 10.977], [4.159, 8.762, 6.024], [4.535, 9.916, 9.411], [8.576, 2.381, 8.175], [0.196, 8.831, 2.436], [3.902, 9.597, 1.669], [7.881, 9.873, 10.344], [4.743, 1.167, 5.755], [0.417, 3.247, 2.987], [2.474, 11.015, 4.242], [2.795, 3.514, 5.759], [9.895, 0.134, 3.003], [10.765, 5.201, 5.882], [11.163, 8.722, 9.9], [3.668, 1.312, 0.337], [6.133, 3.421, 2.64], [3.339, 6.103, 3.571]]}}, "structure_relaxed_by_dft": {"cubic_cell_side_angstrom": 11.596, "positions_angstrom": {"Ge": [[9.386, 8.322, 7.198], [6.946, 10.349, 7.041], [3.863, 4.507, 0.755], [6.358, 6.821, 2.651], [8.01, 1.316, 5.456], [7.563, 5.71, 8.336], [6.078, 2.434, 9.91], [7.553, 6.894, 11.219], [1.024, 6.455, 0.718], [8.997, 7.628, 4.191], [10.07, 4.745, 11.458], [8.409, 2.123, 0.74], [0.803, 7.753, 5.588], [3.425, 6.787, 10.308], [4.789, 4.777, 8.347], [7.043, 11.049, 1.962]], "O": [[3.31, 10.483, 6.131], [6.583, 7.364, 0.988], [4.526, 2.961, 5.099], [8.257, 10.906, 3.231], [3.69, 6.073, 8.737], [4.848, 1.283, 10.394], [2.752, 1.545, 6.091], [7.781, 10.132, 0.644], [11.031, 7.431, 6.711], [11.291, 5.316, 0.975], [6.138, 9.222, 10.316], [11.347, 1.179, 9.751], [4.245, 4.525, 2.575], [3.396, 9.334, 3.887], [11.147, 3.631, 5.017], [6.673, 2.164, 8.278], [8.444, 2.731, 6.441], [4.098, 0.45, 4.079], [9.118, 8.798, 5.493], [2.318, 5.369, 1.386], [5.58, 3.6, 0.811], [5.622, 10.183, 2.554], [1.696, 6.571, 10.66], [4.416, 5.953, 11.499], [6.769, 6.42, 9.738], [9.301, 1.533, 4.259], [9.521, 6.014, 4.604], [4.579, 8.72, 7.916], [3.669, 8.497, 10.444], [8.363, 4.213, 8.865], [2.272, 0.758, 10.831], [7.624, 2.091, 10.723], [4.369, 10.858, 0.258], [5.887, 9.961, 5.719], [9.588, 0.851, 1.343], [7.822, 9.052, 7.837], [0.406, 8.934, 4.328], [0.088, 1.548, 3.13], [5.374, 4.027, 9.832], [6.025, 11.017, 8.384], [0.639, 6.047, 5.008], [2.616, 10.948, 2.201], [10.621, 3.091, 7.882], [3.82, 3.539, 7.59], [6.153, 5.338, 7.358], [6.871, 1.11, 1.439], [6.843, 5.195, 3.029], [4.676, 7.114, 3.074], [1.022, 10.133, 9.981], [10.806, 5.074, 9.866], [6.483, 1.378, 4.666], [1.983, 3.595, 3.632], [8.086, 3.326, 1.984], [10.323, 9.405, 8.281], [11.502, 8.013, 0.427], [7.33, 7.799, 3.708], [1.258, 7.41, 2.314], [9.868, 3.037, 0.063], [8.838, 6.637, 7.602], [8.6, 8.218, 10.604], [8.609, 5.632, 0.163], [0.824, 4.989, 7.565], [3.043, 3.166, 11.552], [3.779, 5.321, 5.225], [9.902, 8.027, 2.694], [10.232, 10.164, 10.837], [8.18, 11.555, 6.559], [2.282, 8.061, 6.388]], "Te": [[0.372, 3.831, 8.948], [0.392, 0.106, 11.041], [4.21, 8.769, 5.995], [4.583, 9.955, 9.401], [8.683, 2.409, 8.313], [11.58, 8.807, 2.308], [3.985, 9.657, 1.699], [7.94, 9.999, 10.362], [4.722, 1.164, 5.765], [0.168, 3.448, 3.225], [2.51, 10.98, 4.307], [2.834, 3.546, 5.899], [10.007, 0.238, 3.089], [10.744, 5.3, 6.041], [11.213, 8.805, 9.921], [3.705, 1.302, 0.329], [6.26, 3.429, 2.598], [3.186, 5.851, 3.507]]}}, "run_times": ["melt and quench on the learned potential PET-MAD-S 1.6 (with VASP's single points, to correct its pressure), 6 runs (99 to 102 atoms): 7,467 to 15,627 s each on 4 vCPUs (AMD EPYC).", "r²SCAN+rVV10 relaxation in VASP, 6 runs (99 to 102 atoms): 742 to 2,807 s each on 16 vCPUs (AMD EPYC, Intel Xeon).", "r²SCAN response to a field in VASP, 4 runs (99 to 102 atoms): 925 to 3,418 s each on 16 vCPUs (AMD EPYC, Intel Xeon).", "r²SCAN response to a field in VASP (again, by damped steps, as the Born charges had missed their sum rule), 2 runs (99 atoms): 4,081 to 5,340 s each on 16 vCPUs (AMD EPYC).", "r²SCAN+rVV10 force constants in VASP, 4 runs (99 to 102 atoms): 868 to 1,485 s each on 16 vCPUs (AMD EPYC, Intel Xeon).", "r²SCAN+rVV10 elastic constants in VASP, 6 runs (99 to 102 atoms): 1,351 to 2,313 s each on 16 vCPUs (AMD EPYC, Intel Xeon).", "HSE06 levels in VASP, 4 runs (99 to 102 atoms): 236 to 405 s each on 16 vCPUs (AMD EPYC, Intel Xeon).", "r²SCAN optical spectrum in VASP, 4 runs (99 to 102 atoms): 510 to 760 s each on 16 vCPUs (Intel Xeon)."]}